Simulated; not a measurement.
{"formula": "CsNaPb2Cl6", "space_group": "R3", "property": "refractive index and optical absorption", "method": {"name": "r²SCAN+rVV10 by independent particles, moved to HSE06's gap, without excitons, local fields, phonons or spin–orbit coupling", "program": "dft", "known_error": "In our tests on 54 crystals with direct gaps over 1.2 eV, it missed the refractive index measured below the gap by 3% on average, while Abbe numbers were about a quarter too high, and absorption near the edge was often only half the measured."}, "notes": ["The onsets share the error of HSE06's gap. In our tests on 56 compounds of Tl, Pb or Bi, HSE06 without spin–orbit coupling missed the measured gap by 0.5 eV on average, and was usually too wide.", "If this is a halide perovskite, its gap with the coupling is far too narrow: in our tests by 0.5 eV with germanium, and in static cubic cells by 1.1 to 2.1 with tin and 1.5 with lead.", "The remaining notes are on the crystal's structure and ground state.", "Without spin–orbit coupling, the gap in r²SCAN+rVV10 of a halide of Tl or Pb is typically about 10% too narrow.", "With spin–orbit coupling a gap in r²SCAN+rVV10 is usually too narrow, so it needn't be nearer the real one than the gap without."], "caution": "Some of these results are doubtful; see the notes after them.", "values": {"refractive_index_at_long_wavelengths": 1.89, "electronic_permittivity": 3.55, "refractive_index_at_589_nm": 1.95, "refractive_index_at_589_nm_by_polarisation": {"across c": 1.95, "along c": 1.96}, "birefringence_at_long_wavelengths": 0.004, "birefringence_at_589_nm": 0.008, "abbe_number": 18, "onset_of_direct_absorption_at_1_per_μm_eV": 3.9, "onset_above_band_gap_eV": 0.07, "onset_of_direct_absorption_at_10_per_μm_eV": 4.27, "direct_absorption_at_589_nm_per_μm": 0, "efficiency_of_an_ideal_solar_cell_0.5_μm_thick_by_direct_absorption_percent": 0.1}, "structure": {"cell": {"a": 7.516, "c": 19.643}, "sites": [["Cs", "3a", 0, 0, 0], ["Na", "3a", 0, 0, 0.4619], ["Pb", "3a", 0, 0, 0.2597], ["Pb", "3a", 0, 0, 0.7744], ["Cl", "9b", 0.0109, 0.348, 0.5238], ["Cl", "9b", 0.0197, 0.5686, 0.0269]], "relaxed_in": "r²SCAN+rVV10", "starting_structure": "a calculated one from the Alexandria database"}, "ground_state": {"method": "r²SCAN+rVV10", "program": "dft", "energy_above_hull_meV_per_atom": 69, "magnetic_order": "none"}, "notes_on_the_results": {"notes": ["Every transition is moved up by 0.45 eV, which makes the least direct gap 3.88 eV, as in HSE06. The band gap in HSE06 is 3.83 eV, and without phonons nothing is absorbed between the two.", "The transition across r²SCAN+rVV10's least direct gap, at Γ, is allowed: its Kane energy 2|p|²/m is 2.32 eV, as a mean over polarisations (0.00 across c and 7.0 along c). Another strong transition lies only 0.15 eV higher, and isn't counted.", "The polarisations' onsets lie close together: their spread, from where one reaches 1 per μm to where all do, is 0.04 eV.", "Up to 11 eV, the mean ε₂, smoothed by 0.1 eV, has peaks of 3.8 at 4.8 eV and 4.5 at 6.2 eV.", "Spin–orbit coupling, which is left out, narrows the least direct gap by 1.08 eV, and may move the onsets by as much. A solar cell's efficiency could be far from this one."]}, "run_times": {"this_property": ["HSE06 single point with band energies (10 atoms, 16 k-points, bands at 1 k-point): 9 s on 16 vCPUs (Intel Xeon).", "r²SCAN+rVV10 single point with independent-particle optics (10 atoms, 4×4×4 k-mesh, 100 bands, k·p interpolation between the k-points): 60 s on 4 vCPUs (Intel Xeon).", "r²SCAN+rVV10 single point with independent-particle optics (10 atoms, 4×4×4 k-mesh, 1 k-point for the optics, 24 empty bands): 65 s on 4 vCPUs (Intel Xeon).", "Together these used 11 vCPU-minutes."]}}